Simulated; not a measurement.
{"formula": "LaY2Co9", "space_group": "R-3m", "property": "magnetic ground state among collinear orders", "method": {"name": "r²SCAN", "program": "dft", "known_error": "On metals of V to Ni other than oxides and halides in our tests, it told rightly whether a magnet has a net moment or is an antiferromagnet in 82 of 96, made strong magnets' net moments 14% too large on average, and gave moments to 13 of 22 that have no magnetic order. Its competing phases and elements may have used any of our builds. Put on one zero, their energies agreed within 0.13 meV per atom in nine of ten, but about one magnetic run in fifty ended in another state."}, "notes": ["The moments are spins alone, and a site's is that within a sphere whose radius is about 0.4 of its atom's shortest bond.", "A label such as Co1 counts that element's sites, in the structure's order.", "Moments that are too large can reverse the polarisation's sign, as they do in iron.", "r²SCAN puts the magnetic metals Cr, Fe and Co too low in energy beside many of their compounds, so one that has been made can seem unstable, most of all where that element is among its competing phases.", "In our tests r²SCAN made most magnetic metals' net moments too large, a few by over half. A weak moment can be several times too large, and even a large one may not be real."], "caution": "Some of these results are doubtful; see the notes after them.", "values": {"magnetic_order": "ferromagnetic", "kind_of_order_is_decided_in_this_method": true, "net_moment_μB_per_formula_unit": 12.08, "magnetisation_T": 0.78, "site_moments_μB": {"La": -0.27, "Y": -0.32, "Co1": 1.83, "Co2": 1.84, "Co3": 1.65}, "spin_polarisation_at_fermi_level_percent": -50, "list_of_orders": [{"order": "parallel spins", "energy_meV_per_magnetic_atom": 0}, {"order": "spins opposed in none of the Co2–Co3 pairs at 2.35 Å, none of the Co1–Co3 pairs at 2.47 Å and all of the Co2–Co3 pairs at 2.56 Å", "energy_meV_per_magnetic_atom": 53}, {"order": "spins opposed in 1/3 of the Co2–Co3 pairs at 2.35 Å, none of the Co1–Co3 pairs at 2.47 Å and none of the Co2–Co3 pairs at 2.56 Å", "energy_meV_per_magnetic_atom": 83}, {"order": "spins opposed in all of the Co2–Co3 pairs at 2.35 Å, all of the Co1–Co3 pairs at 2.47 Å and none of the Co2–Co3 pairs at 2.56 Å", "energy_meV_per_magnetic_atom": 206}]}, "structure": {"cell": {"a": 5.148, "c": 23.709}, "sites": [["La", "3a", 0, 0, 0], ["Y", "6c", 0, 0, 0.1424], ["Co", "3b", 0, 0, 0.5], ["Co", "6c", 0, 0, 0.3267], ["Co", "18h", 0.1712, 0.8288, 0.2511]], "relaxed_in": "r²SCAN", "starting_structure": "a calculated one from the Alexandria database"}, "ground_state": {"method": "r²SCAN", "program": "dft", "energy_above_hull_meV_per_atom": 72}, "notes_on_the_results": {"notes": ["By their coarse meshes of k-points, the list's energies can be several meV off.", "The polarisation is averaged over about 0.1 eV, and is negative since it favours the minority spin.", "In a separate calculation of its elastic constants at 0 K, a strain lowered the structure's energy, so it came out mechanically unstable. These values are for it undistorted.", "The opposed moments on La and Y are too small to count in the order's name, and over 0.5 μB they would make it ferrimagnetic.", "This is the lowest state found from 16 collinear starts. The list's distances and energies, per Co, are from rougher runs with fewer k-points, on the structure relaxed from parallel spins. With the two compared states relaxed and with the full k-points, the best other state lies 45 meV per Co higher. The list leaves out further states, from +100 up."]}}